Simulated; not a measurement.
{"title": "The binding of Ta–O pairs in Ru", "host": {"structure": "hexagonal close-packed", "space_group": "P6_3/mmc (194)", "sites_in_the_supercell": 96, "its_shortest_side_Å": 10.8}, "method": "Plane-wave PAW DFT in VASP 6.6.1, at 0 K and with no zero-point energy, in one periodic supercell of the ideal crystal. The learned potential PET-MAD proposed starts, and r²SCAN relaxed them. PBEsol and RPBE are single points on those structures, scaled to each one's own volume, and might themselves prefer others. All three share r²SCAN's corrections for a denser k-mesh and for elastic images. Relaxations were at a fixed lattice, at 420 eV on a 3×3×2 shifted mesh. The pairs' began shaken, and any symmetry that they nearly ended with was then made exact. The guests' values are from final single points at 500 eV, on a 4×4×4 shifted mesh, with Gaussian smearing of 0.2 eV extrapolated to none. The denser mesh is 6×6×6 shifted, with r²SCAN's density held, so VASP warns of its stress and forces, which aren't used. The ratios of the host's axes are r²SCAN's in our DFT code, another code. The potential relaxed 42 placings of the pair, and r²SCAN 5 of those: the nearest few, and the potential's lowest. So a lower form, or a bound one further apart, can have been missed. Of the forms that the potential's lowest led to, 1 lay over 0.12 eV above r²SCAN's lowest at the relaxations' settings, and went no further. Sites are compared without the correction for images, with a replaced atom going to the bulk. Alone, Ta was first relaxed without spin, and then given a starting moment in the final point. No lone moment over 0.15 μB lasted, and the pairs ran without spin. A run with spin began with a few cycles of PBEsol+U, which aren't meant to converge, so that its moments started full. No value has a U.", "definitions": "A binding energy is the total energy of the two lone guests' cells, less that of the pair's cell and the perfect one, so it's positive where they attract. It's corrected for each cell's elastic energy with its periodic images, by point dipoles in an anisotropic continuum, from r²SCAN's stresses and stiffness in all three methods. Each guest is on the site that r²SCAN found lowest for it alone, of those listed as tried, and may shift in a pair. Only the lowest place of each sort is given, and another, such as a second kind of void, can lie within 0.03 eV. The host lacks only the atoms that the guests replace. No further vacancy, antisite or third guest takes part, and nothing precipitates, though any of those may lie far lower. Spins are collinear, with no spin–orbit coupling. A relaxation volume is that by which the free crystal would swell, and a moment is that in the atom's own sphere. A guest's neighbours are the host's atoms up to 0.35 Å beyond its nearest. A lone guest's offset of under 0.1 Å from its site may only be left from a shaken start.", "lab_check": "Pairs of a substitutional and an interstitial guest missed our mark against measurements. For O with Ti, V and Ta in Nb, r²SCAN binds too weakly by 0.19, 0.14 and 0.24 eV (27, 25 and 80%), so its mean error is 37% of their mean binding, where the mark was 30%. The signs and the order are right. Those measurements (Lauf and Altstetter, Acta Metall. 27, 1979) rest on a model of trapping in alloys of a few per cent. No other host, and no interstitial but O, was checked.", "known_errors": "The cell's size is probably the largest error. Going from 108 to 256 atoms moved r²SCAN's binding energy of the closest pair by 0.004 eV (2%) for Al–Al in Cu and 0.005 (10%) for Cu–Cu in Al, but by 0.08 (48%) for Ti–O in Al, whose greatest fell by 0.06 (60%). So one of under about 0.1 eV may be the cell's, even where the methods agree. Relaxing at the coarser settings can leave 0.02 eV, which is 20% of a weak binding of 0.1 eV. In five cases, denser meshes moved r²SCAN's by up to 0.024 eV (at most 14% of a case's largest), and the other two methods', with the shared correction, by up to 0.04 (at most 42%). In two, a higher cutoff with harder datasets moved them by up to 0.008 eV (5%). Those tests moved a lone guest's relaxation volume by up to 1.3 Å³ (20%). A harder search with the same potential, from another seed, found no lower pair in 6 of 6 cases. All these tests were in Al or Cu, but for one of the self-consistent mesh in Mo. Halving the smearing moves a binding energy by 0.005 eV on average (5% of a weak one), and by up to 0.025. No second code has repeated these values.", "host's_volume_per_atom_Å³": {"r²SCAN": 13.56, "PBEsol": 13.33, "RPBE": 13.97}, "lone_guests_in_r²SCAN": {"Ta": {"site": "in place of Ru", "neighbours_Å": "6 Ru at 2.68, 6 Ru at 2.74", "off_its_site_Å": 0.0, "Bader_charge": 1.36, "moment_μB": 0.0, "relaxation_volume_Å³": 4.1, "principal_elastic_dipoles_eV": [8.0, 8.0, 10.4]}, "O": {"site": "between the sites", "other_sites_tried_eV_above_it": {"off-centre in a vacancy of Ru": 0.26}, "neighbours_Å": "1 Ru at 1.88, 3 Ru at 1.91", "Bader_charge": -0.96, "relaxation_volume_Å³": 11.0, "principal_elastic_dipoles_eV": [19.2, 19.2, 32.4]}}, "pairs": [{"distance_Å": 1.91, "binding_energy_eV": {"r²SCAN": 0.406, "PBEsol": 0.358, "RPBE": 0.374}, "of_which_the_corrections_eV": {"for_images": 0.042, "to_the_densest_mesh": -0.037}, "r²SCAN": {"shared_neighbours": 0, "change_in_relaxation_volume_Å³": 0.2, "host's_largest_move_Å": 0.24, "Ta": {"neighbours_Å": "3 Ru at 2.49, 6 Ru at 2.78", "off_its_site_Å": 0.35, "Bader_charge": 1.54}, "O": {"neighbours_Å": "3 Ru at 1.91", "Bader_charge": -1.05}}}, {"distance_Å": 1.94, "binding_energy_eV": {"r²SCAN": 0.602, "PBEsol": 0.572, "RPBE": 0.56}, "of_which_the_corrections_eV": {"for_images": 0.038, "to_the_densest_mesh": -0.032}, "r²SCAN": {"shared_neighbours": 0, "change_in_relaxation_volume_Å³": -0.2, "host's_largest_move_Å": 0.38, "Ta": {"neighbours_Å": "2 Ru at 2.58, 2 Ru at 2.61, 1 Ru at 2.73, 2 Ru at 2.74, 2 Ru at 2.76", "off_its_site_Å": 0.2, "Bader_charge": 1.52}, "O": {"neighbours_Å": "1 Ru at 1.87, 2 Ru at 1.91", "Bader_charge": -1.05}}}, {"distance_Å": 2.76, "binding_energy_eV": {"r²SCAN": -0.034, "PBEsol": 0.001, "RPBE": -0.028}, "of_which_the_corrections_eV": {"for_images": 0.041, "to_the_densest_mesh": -0.029}, "r²SCAN": {"shared_neighbours": 3, "change_in_relaxation_volume_Å³": -0.2, "host's_largest_move_Å": 0.35, "Ta": {"neighbours_Å": "3 Ru at 2.66, 3 Ru at 2.72, 6 Ru at 2.76", "off_its_site_Å": 0.03, "Bader_charge": 1.35}, "O": {"neighbours_Å": "1 Ru at 1.89, 3 Ru at 1.91", "Bader_charge": -0.97}}}, {"distance_Å": 3.13, "binding_energy_eV": {"r²SCAN": -0.023, "PBEsol": 0.004, "RPBE": -0.017}, "of_which_the_corrections_eV": {"for_images": 0.039, "to_the_densest_mesh": -0.03}, "r²SCAN": {"shared_neighbours": 2, "change_in_relaxation_volume_Å³": -0.1, "host's_largest_move_Å": 0.38, "Ta": {"neighbours_Å": "1 Ru at 2.64, 1 Ru at 2.67, 1 Ru at 2.69, 1 Ru at 2.70, 3 Ru at 2.72, 2 Ru at 2.74, 1 Ru at 2.75, 1 Ru at 2.76, 1 Ru at 2.78", "off_its_site_Å": 0.03, "Bader_charge": 1.34}, "O": {"neighbours_Å": "1 Ru at 1.88, 3 Ru at 1.91", "Bader_charge": -0.96}}}], "greatest_binding_energy_of_these_eV": {"r²SCAN": 0.602, "PBEsol": 0.572, "RPBE": 0.56}, "the_methods'_agreement": {"r²SCAN's_lowest_form_within_0.15_Å_of_the_closest": "attracts in r²SCAN, PBEsol and RPBE", "each_method's_lowest_form": "attracts in r²SCAN, PBEsol and RPBE", "methods_that_prefer_another_form_than_r²SCAN's_by_over_0.02_eV": "none"}, "pairing_constant": {"about": "The number of pairs over the product of the lone guests' numbers, all three counted per host atom, in a dilute solution at equilibrium. It's summed over the listed forms that bind, each by its number of orientations, and has no vibrational or magnetic entropy, so it's good only to an order of magnitude at best. It's less sure where a lone guest rattles on its site, as F does in Cu, whose 24 orientations could as well count as one. The guests may not move fast enough to reach it.", "log10_at_100_°C": {"r²SCAN": 8.6, "PBEsol": 8.2, "RPBE": 8.0}, "log10_at_400_°C": {"r²SCAN": 5.0, "PBEsol": 4.8, "RPBE": 4.7}}, "atoms_near_r²SCAN's_lowest_pair_Å": "Ta 0.00 0.00 0.00; O 1.55 -0.89 -0.75; Ru 1.50 -0.86 -2.63; Ru 1.50 -2.63 0.03; Ru 3.03 0.02 0.03; Ru 0.15 1.53 2.07; Ru -1.25 -0.89 2.07; Ru -1.23 2.30 -0.12; Ru -2.61 -0.08 -0.12; Ru 1.53 -0.88 2.09; Ru 0.14 1.51 -2.28; Ru -1.24 -0.87 -2.28; Ru 1.53 2.30 -0.11; Ru -1.23 -2.47 -0.11; Ru 2.84 -3.21 -2.27; Ru 4.20 -0.86 -2.27; Ru 2.86 1.48 -2.27; Ru 0.14 -3.22 -2.27; Ru 4.20 -2.43 -0.10", "doubts": ["Some of these results are doubtful; see the notes after them."], "notes_on_the_results": {"doubts": ["At 2.76 and 3.13 Å, the correction to the densest mesh is over half the size of r²SCAN's binding energy, and a denser one could change it again. The methods share that correction, so their agreement doesn't test it."]}, "run_times": ["a reference's energy against its size, by r²SCAN in VASP (2 atoms): 155 s on 32 vCPUs (AMD EPYC).", "a reference's energy against its size, by PBEsol in VASP (2 atoms): 89 s on 32 vCPUs (AMD EPYC).", "a reference's energy against its size, by RPBE in VASP (2 atoms): 108 s on 32 vCPUs (AMD EPYC).", "a relaxation by r²SCAN at the quick settings, in VASP, 12 runs (96 to 97 atoms): 1,445 to 8,890 s each on 32 vCPUs (AMD EPYC, Intel Xeon).", "the strained host, for its stiffness, by r²SCAN in VASP, 6 runs (2 atoms): 556 to 1,048 s each on 32 vCPUs (AMD EPYC).", "tests of the perfect cell for a distortion and a moment, by r²SCAN in VASP (96 atoms): 9,716 s on 32 vCPUs (AMD EPYC).", "a single point by r²SCAN at the final settings, and on a denser mesh with its density held, in VASP, 8 runs (96 to 97 atoms): 3,997 to 17,785 s each on 32 vCPUs (AMD EPYC, Intel Xeon).", "a search with the learned potential PET-MAD, 6 runs: 31 to 98 s each on 8 vCPUs (AMD EPYC, Intel Xeon).", "a single point by PBEsol at the final settings, in VASP, 7 runs (96 to 97 atoms): 826 to 3,979 s each on 32 vCPUs (AMD EPYC, Intel Xeon).", "a single point by RPBE at the final settings, in VASP, 7 runs (96 to 97 atoms): 623 to 4,595 s each on 32 vCPUs (AMD EPYC, Intel Xeon)."]}